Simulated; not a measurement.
{"material": "amorphous SiO₂/largely crystalline HfO₂ with an oxide layer of 50% Ce and 50% Zr", "family": "dipole layers between amorphous silica and largely crystalline hafnia", "design": {"dopant": "Ce", "codopant": "Zr", "share": 50}, "added_cations_1e14_per_cm2": {"Ce": 3.63, "Zr": 3.63}, "method": "Learned potentials made this structure. NEP89 quenched the two films, and PET-MAD relaxed them, and then, with every mass set to 25 u, melted the middle of the stack at 5000 K, held it at 3200 K for 4.5 ps, cooled it to 1400 K in 9 ps and then to 100 K, and relaxed it. r²SCAN at 500 eV (PAW, Γ point, dipole correction) then relaxed it for up to 12 steps, towards 0.12 eV/Å. Atoms tagged 0 stayed where the potentials put them, and those tagged 2 moved as one body. The undoped stacks' and crystalline oxides' values were calculated beforehand in the DFT code, with the same PAW files. A threshold shift is the vacuum step of a blank, which is the same stack with a layer of HfO₂, less this stack's.", "check_against_measurements": "This method missed its check: for six elements, differences between mean shifts were 0.32 V off, where 0.25 was allowed and predicting no change gives 0.44. That supports a large change's direction, and not its size. The other quantities are unchecked. No measured shift was compared for Ce. No measured shift was compared for Zr.", "limits": "There is no silicon channel, gate metal or fixed charge, and the layer was put at the interface by hand. The potentials have no explicit long-range electrostatics. PET-MAD's energies favour large dipoles more than r²SCAN's do, so it probably exaggerates differences between layers. The slab's free faces can set its gap. The melt's height is fixed by an assumed volume for each oxide, which the added thickness mostly repeats.", "note": "This is one small glass. Its step scatters from glass to glass by 0.6 to 1.2 V, depending on the layer, so only the mean of many is a prediction. A state's shares are as the DFT code divides it among the atoms, and another division would give other shares.", "zero_of_the_shifts": "The blank only adds HfO₂ to HfO₂, which should shift nothing, yet its vacuum step lies 0.26 ± 0.05 V from that of the stack with no layer, for an unknown cause. So the zero of these shifts is unsure by about that much, and those from the blank were mostly more negative than the measured ones.", "threshold_shift_of_all_cells_V": {"mean": -0.404, "standard_error": 0.06, "cells": 124, "mean_from_the_stack_with_no_layer": -0.144}, "r2SCAN": {"vacuum_step_hafnia_less_silica_eV": -0.669, "slab_gap_eV": 0.424, "highest_filled_state_shares": {"Si": 0.02, "O": 0.94, "Hf": 0.01, "Zr": 0.01, "Ce": 0.03}, "lowest_empty_state_shares": {"Si": 0.0, "O": 0.03, "Hf": 0.0, "Zr": 0.0, "Ce": 0.97}, "threshold_shift_V": -0.936, "largest_force_left_eV_per_angstrom": 3.486, "dopants": {"Ce": {"effective_coordination_number": 4.08, "oxygen_bond_angstrom": 2.189, "share_of_its_oxygens_on_Si": 0.41, "share_of_its_oxygens_on_Hf": 0.53}, "Zr": {"effective_coordination_number": 4.91, "oxygen_bond_angstrom": 2.056, "share_of_its_oxygens_on_Si": 0.37, "share_of_its_oxygens_on_Hf": 0.53}}, "Si_O_Si_bridges": 42, "oxygens_on_one_Si": 12, "O_O_bonds": 0}, "structure_from_the_learned_potentials": {"cell_angstrom": [10.5, 10.5, 29.0], "elements": "Si Si O O Si O O Si O Si Si Si O O O O Si Si O O O O Si O O O O O Si O Si O O O O O Si O Si O Si O O O O O O O O O Si O Si Si Si Si O Si O O O O O Si Si O O O O O O Si O Hf O Hf O O O O O O O O O Hf O Hf Hf O O O O O O Hf Hf O Hf Hf O O O O O O Hf Hf O Hf Hf Hf O O Hf O Hf O O Hf O Hf O O Hf Hf O Hf O O O O O O Hf O O O O Hf O Hf O O Zr Zr O O Ce Ce O O Zr O Ce Zr O O O O O O O O O Ce O O", "tags": "011000010001101000101101010110100101011010111000000101110001111011010101222121111121211212211212111121122221112122212222222212112221112211221111111111111111111111111111", "positions_angstrom": [[4.136, 7.156, 6.247], [7.367, 1.888, 12.64], [9.523, 7.76, 9.088], [8.192, 3.64, 8.566], [0.783, 10.255, 5.899], [3.46, 0.611, 8.931], [5.888, 6.121, 8.466], [4.68, 7.33, 11.859], [10.328, 5.417, 7.844], [1.398, 2.364, 6.393], [1.23, 7.497, 5.818], [8.816, 8.491, 10.385], [0.74, 10.043, 13.346], [1.045, 3.868, 5.969], [2.885, 2.779, 10.129], [9.166, 0.664, 8.764], [3.33, 0.616, 7.324], [4.938, 7.411, 8.863], [7.546, 9.442, 10.092], [4.761, 0.127, 6.785], [8.372, 7.271, 11.329], [5.796, 7.428, 15.328], [5.347, 4.935, 7.444], [3.487, 0.468, 11.433], [4.253, 4.158, 8.353], [8.592, 1.951, 13.669], [7.31, 9.97, 7.0], [1.227, 6.587, 9.95], [10.328, 8.778, 12.813], [4.71, 5.647, 6.128], [8.47, 3.393, 10.157], [0.608, 2.029, 7.774], [0.932, 1.259, 5.264], [1.091, 0.818, 10.072], [3.703, 7.352, 7.806], [4.816, 4.19, 11.152], [5.804, 9.42, 7.069], [5.436, 2.078, 9.703], [1.745, 3.994, 13.233], [8.168, 1.87, 6.619], [10.461, 1.591, 9.202], [9.794, 10.191, 6.496], [8.069, 4.773, 10.874], [7.744, 2.23, 11.057], [4.982, 8.693, 12.678], [0.265, 6.257, 5.375], [1.03, 7.616, 7.448], [5.348, 8.243, 6.0], [2.071, 10.156, 6.918], [5.714, 8.797, 8.572], [7.937, 3.423, 6.992], [10.008, 2.866, 10.086], [8.584, 0.428, 7.243], [2.661, 1.177, 10.242], [4.398, 3.334, 9.817], [1.647, 6.466, 11.56], [6.418, 3.913, 6.815], [10.377, 4.962, 6.282], [2.784, 7.264, 5.39], [4.451, 7.78, 10.312], [0.816, 7.534, 12.443], [1.352, 4.948, 11.966], [9.492, 10.466, 15.563], [0.256, 6.779, 8.613], [4.843, 3.865, 12.797], [6.855, 0.327, 12.502], [2.973, 2.084, 6.694], [9.803, 9.325, 11.359], [0.846, 8.879, 5.048], [3.206, 6.684, 12.08], [8.918, 4.305, 6.037], [7.594, 5.99, 11.832], [3.52, 0.144, 23.888], [10.14, 7.141, 22.424], [6.006, 1.892, 22.124], [2.484, 8.469, 16.857], [6.004, 5.391, 22.131], [7.44, 4.194, 16.117], [6.446, 2.288, 19.524], [2.911, 3.9, 16.88], [1.82, 10.449, 17.01], [9.801, 9.185, 18.101], [0.755, 8.89, 22.132], [6.015, 6.41, 11.796], [0.752, 5.392, 22.138], [10.087, 5.174, 19.372], [9.92, 0.13, 20.358], [2.227, 1.892, 23.516], [6.104, 0.378, 18.161], [8.769, 3.64, 23.893], [8.729, 1.897, 21.929], [9.697, 1.615, 18.25], [1.554, 5.347, 19.128], [3.482, 1.899, 21.932], [5.047, 0.126, 14.734], [10.14, 3.641, 22.421], [3.463, 1.816, 19.739], [0.775, 7.498, 16.27], [8.494, 1.951, 19.826], [9.049, 3.014, 16.919], [6.005, 8.89, 22.129], [9.226, 8.405, 13.943], [4.187, 3.782, 19.817], [3.481, 8.889, 21.936], [3.518, 3.641, 23.891], [8.727, 5.39, 21.936], [2.226, 5.39, 23.521], [3.515, 9.049, 19.841], [4.257, 7.165, 20.212], [8.744, 8.814, 19.776], [2.226, 8.89, 23.519], [2.395, 1.977, 16.632], [8.769, 0.144, 23.883], [8.767, 7.141, 23.894], [7.475, 8.89, 23.517], [9.818, 7.044, 20.198], [10.143, 0.142, 22.416], [6.327, 3.64, 23.942], [3.477, 5.39, 21.934], [7.477, 1.892, 23.513], [3.517, 7.14, 23.889], [4.893, 0.142, 22.418], [6.33, 0.143, 23.942], [1.077, 3.64, 23.948], [0.761, 0.162, 18.774], [7.475, 5.39, 23.519], [10.056, 3.482, 20.377], [3.533, 5.617, 19.183], [1.08, 0.142, 23.942], [1.077, 7.143, 23.952], [6.327, 7.142, 23.945], [5.433, 5.726, 18.011], [4.791, 0.189, 20.13], [7.559, 0.052, 19.491], [4.889, 3.641, 22.417], [8.729, 8.887, 21.934], [10.215, 4.772, 17.319], [2.257, 0.204, 20.188], [0.755, 1.893, 22.129], [4.89, 7.139, 22.418], [1.555, 4.885, 14.596], [6.184, 7.64, 17.438], [6.825, 9.558, 16.774], [3.051, 6.562, 17.332], [0.004, 1.281, 14.318], [1.546, 5.334, 16.511], [3.309, 3.462, 13.137], [4.534, 8.978, 17.976], [3.128, 10.154, 13.622], [6.032, 3.611, 17.952], [4.341, 1.604, 17.817], [8.0, 5.66, 13.35], [9.499, 8.549, 16.126], [1.865, 8.651, 18.851], [6.54, 9.422, 14.466], [6.866, 5.705, 14.939], [7.188, 7.862, 19.095], [0.348, 2.476, 16.011], [1.802, 2.035, 18.604], [3.026, 8.666, 14.96], [0.752, 2.748, 13.146], [2.288, 1.249, 14.746], [7.183, 1.821, 17.139], [5.301, 4.956, 13.9], [5.99, 2.702, 12.965], [5.838, 0.093, 10.535], [8.025, 7.121, 16.403], [8.292, 3.842, 18.683]]}, "structure_after_r2SCAN": {"cell_angstrom": [10.5, 10.5, 29.0], "elements": "Si Si O O Si O O Si O Si Si Si O O O O Si Si O O O O Si O O O O O Si O Si O O O O O Si O Si O Si O O O O O O O O O Si O Si Si Si Si O Si O O O O O Si Si O O O O O O Si O Hf O Hf O O O O O O O O O Hf O Hf Hf O O O O O O Hf Hf O Hf Hf O O O O O O Hf Hf O Hf Hf Hf O O Hf O Hf O O Hf O Hf O O Hf Hf O Hf O O O O O O Hf O O O O Hf O Hf O O Zr Zr O O Ce Ce O O Zr O Ce Zr O O O O O O O O O Ce O O", "tags": "011000010001101000101101010110100101011010111000000101110001111011010101222121111121211212211212111121122221112122212222222212112221112211221111111111111111111111111111", "positions_angstrom": [[4.136, 7.156, 6.247], [7.1, 1.989, 12.625], [9.482, 7.692, 9.103], [8.192, 3.64, 8.566], [0.783, 10.255, 5.899], [3.46, 0.611, 8.931], [5.888, 6.121, 8.466], [4.673, 7.284, 11.84], [10.328, 5.417, 7.844], [1.398, 2.364, 6.393], [1.23, 7.497, 5.818], [8.769, 8.426, 10.391], [0.599, 10.202, 13.196], [1.045, 3.868, 5.969], [2.843, 2.742, 10.09], [9.166, 0.664, 8.764], [3.33, 0.616, 7.324], [4.938, 7.411, 8.863], [7.501, 9.376, 10.113], [4.761, 0.127, 6.785], [8.359, 7.288, 11.412], [5.277, 6.86, 15.642], [5.347, 4.935, 7.444], [3.41, 0.417, 11.427], [4.253, 4.158, 8.353], [8.278, 2.116, 13.727], [7.31, 9.97, 7.0], [1.248, 6.568, 9.906], [10.486, 8.799, 12.651], [4.71, 5.647, 6.128], [8.457, 3.439, 10.152], [0.608, 2.029, 7.774], [0.932, 1.259, 5.264], [1.056, 0.804, 10.051], [3.703, 7.352, 7.806], [4.708, 4.212, 11.091], [5.804, 9.42, 7.069], [5.365, 2.018, 9.81], [1.514, 4.055, 13.212], [8.168, 1.87, 6.619], [10.441, 1.597, 9.192], [9.794, 10.191, 6.496], [8.13, 4.892, 10.715], [7.671, 2.403, 11.144], [4.86, 8.611, 12.752], [0.265, 6.257, 5.375], [1.03, 7.616, 7.448], [5.348, 8.243, 6.0], [2.071, 10.156, 6.918], [5.714, 8.797, 8.572], [7.937, 3.423, 6.992], [9.97, 2.842, 10.108], [8.584, 0.428, 7.243], [2.618, 1.144, 10.225], [4.357, 3.305, 9.791], [1.699, 6.51, 11.476], [6.418, 3.913, 6.815], [10.377, 4.962, 6.282], [2.784, 7.264, 5.39], [4.488, 7.89, 10.316], [1.241, 7.86, 12.178], [1.089, 5.177, 12.1], [8.652, 10.179, 15.146], [0.256, 6.779, 8.613], [4.602, 3.914, 12.705], [6.698, 0.385, 12.506], [2.973, 2.084, 6.694], [9.788, 9.276, 11.278], [0.846, 8.879, 5.048], [3.277, 6.434, 11.86], [8.918, 4.305, 6.037], [7.586, 5.969, 11.797], [2.752, -0.194, 23.741], [9.372, 6.804, 22.278], [5.238, 1.554, 21.978], [1.971, 8.352, 16.742], [5.236, 5.054, 21.985], [6.908, 3.973, 16.003], [5.796, 1.95, 19.348], [2.416, 3.706, 17.041], [0.973, 10.171, 16.732], [9.088, 8.894, 17.887], [-0.014, 8.552, 21.985], [6.03, 6.446, 11.664], [-0.016, 5.055, 21.991], [9.429, 4.842, 19.248], [9.178, -0.202, 20.182], [1.459, 1.555, 23.37], [5.362, 0.074, 18.098], [8.0, 3.303, 23.746], [7.961, 1.56, 21.782], [8.984, 1.261, 18.048], [0.929, 5.112, 18.994], [2.714, 1.561, 21.786], [4.725, 0.249, 14.719], [9.371, 3.304, 22.274], [2.71, 1.499, 19.672], [0.408, 7.188, 16.193], [7.807, 1.593, 19.677], [8.444, 2.733, 16.763], [5.236, 8.553, 21.982], [9.687, 8.116, 13.834], [3.507, 3.375, 19.892], [2.712, 8.552, 21.789], [2.75, 3.304, 23.744], [7.958, 5.053, 21.789], [1.458, 5.053, 23.374], [2.696, 8.764, 19.75], [3.579, 6.897, 20.072], [7.963, 8.44, 19.524], [1.458, 8.552, 23.373], [1.833, 1.807, 16.623], [8.0, -0.193, 23.736], [7.999, 6.804, 23.748], [6.707, 8.552, 23.37], [9.076, 6.708, 20.022], [9.375, -0.196, 22.269], [5.559, 3.303, 23.795], [2.709, 5.053, 21.788], [6.709, 1.555, 23.366], [2.749, 6.803, 23.742], [4.124, -0.195, 22.271], [5.561, -0.194, 23.795], [0.309, 3.302, 23.801], [0.018, -0.156, 18.637], [6.707, 5.053, 23.372], [9.369, 3.14, 20.225], [2.915, 5.214, 19.276], [0.312, -0.195, 23.796], [0.309, 6.806, 23.805], [5.559, 6.804, 23.798], [4.779, 5.237, 18.232], [4.023, -0.122, 20.038], [6.837, -0.307, 19.361], [4.121, 3.304, 22.27], [7.961, 8.55, 21.787], [9.648, 4.479, 17.212], [1.479, -0.102, 20.1], [-0.013, 1.556, 21.982], [4.122, 6.802, 22.272], [1.249, 4.685, 14.681], [5.105, 7.205, 17.596], [5.979, 9.172, 16.802], [2.676, 6.456, 17.383], [-0.312, 1.376, 14.103], [1.068, 5.172, 16.601], [3.055, 3.531, 13.029], [3.748, 8.871, 17.914], [2.932, 10.163, 13.622], [5.366, 3.278, 17.742], [3.615, 1.314, 17.745], [7.845, 5.375, 13.254], [9.258, 8.384, 15.837], [1.107, 8.432, 18.66], [6.26, 9.498, 14.741], [6.647, 5.57, 14.857], [6.389, 7.43, 18.949], [-0.188, 2.271, 15.871], [1.078, 1.715, 18.503], [2.782, 8.611, 14.954], [0.517, 2.794, 12.966], [2.017, 1.286, 14.713], [6.459, 1.48, 16.915], [5.075, 5.082, 13.694], [5.671, 2.704, 12.954], [5.724, -0.041, 10.63], [7.789, 7.146, 15.681], [7.662, 3.51, 18.508]]}, "run_times": ["melt and quench of 2 cells with the learned potential PET-MAD, 64 runs (168 atoms): 3,961 to 6,236 s each on 4 vCPUs (AMD EPYC, Intel Xeon).", "r²SCAN relaxation, 126 runs (168 atoms): 419 to 7,261 s each on 16 vCPUs (AMD EPYC, Intel Xeon).", "HSE06 single point, 4 runs (168 atoms): 572 to 2,660 s each on 16 vCPUs (AMD EPYC, Intel Xeon).", "r²SCAN relaxation, with no result as it passed its time limit: 21,604 s on 16 vCPUs (AMD EPYC)."]}